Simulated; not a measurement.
{"formula": "Cr6NiIr5", "space_group": "Immm", "property": "Mössbauer parameters", "of": {"nucleus": "193Ir"}, "method": {"name": "r²SCAN", "program": "dft", "known_error": "These runs use the DFT code's usual PAW data, as the ground state did."}, "notes": ["The hyperfine field rests on the calculated magnetic order, leaves out its orbital and dipolar parts, which can be as large, and isn't given as a value. It has hardly been tested at this nucleus, and may be several times off.", "Spin–orbit coupling is left out, which can move the gradients at and beside Ir. In our tests it moved some heavy elements' by next to nothing, and Bi's in Bi₂Se₃ by over half.", "The gradients are those of the magnetic state, whose order, uneven filling of the orbitals or slight distortion can give a site a gradient or an asymmetry that the structure's symmetry forbids.", "The remaining notes are on the crystal's structure and ground state.", "r²SCAN puts the magnetic metals Cr, Fe and Co too low in energy beside many of their compounds, so one that has been made can seem unstable, most of all where that element is among its competing phases.", "r²SCAN can give a metal moments that are too large, or that the real one lacks, and can choose the wrong order.", "r²SCAN's large moments on Cr made several metals' volumes over 5% too large in our tests."], "structure": {"cell": {"a": 3.795, "b": 7.398, "c": 11.37}, "sites": [["Cr", "4g", 0, 0.2473, 0], ["Cr", "8l", 0, 0.251, 0.3349], ["Ni", "2b", 0, 0.5, 0.5], ["Ir", "2c", 0.5, 0.5, 0], ["Ir", "4i", 0, 0, 0.1608], ["Ir", "4j", 0.5, 0, 0.331]], "relaxed_in": "r²SCAN", "starting_structure": "a calculated one from the Alexandria database"}, "values": {"sites": {"Ir1": {"isomer_shift_mm_per_s": 1.23, "quadrupole_splitting_mm_per_s": 0.73, "Vzz_1e21_V_per_m2": 4.67, "asymmetry": 0.23, "Vzz_axis": "along b", "contact_hyperfine_field_T": null}, "Ir2": {"isomer_shift_mm_per_s": 1.29, "quadrupole_splitting_mm_per_s": 0.77, "Vzz_1e21_V_per_m2": 4.94, "asymmetry": 0.2, "Vzz_axis": "along b", "contact_hyperfine_field_T": null}, "Ir3": {"isomer_shift_mm_per_s": 1.17, "quadrupole_splitting_mm_per_s": 1.38, "Vzz_1e21_V_per_m2": 8.85, "asymmetry": 0.27, "Vzz_axis": "along b", "contact_hyperfine_field_T": null}}, "mean_isomer_shift_mm_per_s": 1.23}, "ground_state": {"method": "r²SCAN", "program": "dft", "energy_above_hull_meV_per_atom": 6, "magnetic_order": "antiferromagnetic"}, "notes_on_the_results": {"notes": ["The parameters are for atoms at rest. Velocities are for the γ ray of 73 keV. The splitting has the sign of eQVzz, for the ground level's tabulated quadrupole moment Q of +751 mb (Stone, IAEA, INDC(NDS)-0833, 2021). A site's number counts its element's sites in the structure's order.", "At Ir1 the calculation gives a contact hyperfine field of size 2.9 T.", "At Ir2 the calculation gives a contact hyperfine field of size 0.8 T.", "At Ir3 the calculation gives a contact hyperfine field of size 1.3 T.", "By Löwdin's projections in the DFT code, Ir1's d orbitals hold 7.94 electrons, and dxy + dx²−y² − (dxz + dyz)/2 − dz² is −0.06, with z along the axis of Vzz; Ir2's d orbitals hold 7.98 electrons, and dxy + dx²−y² − (dxz + dyz)/2 − dz² is −0.02, with z along the axis of Vzz; Ir3's d orbitals hold 7.96 electrons, and dxy + dx²−y² − (dxz + dyz)/2 − dz² is −0.08, with z along the axis of Vzz. These counts move charge from anions to cations, so they compare only between sites with like neighbours, and to about 0.03 electron. A positive imbalance makes Vzz more positive, but uneven p orbitals, which aren't counted, often outweigh it.", "The isomer shift is against Ir metal, from the density at the nucleus by a straight line that is fitted to the measured shifts of 7 sites. So few sites make the known error itself unsure, and five of them are complex ions, which we calculated in salts of our own choice."]}, "run_times": {"this_property": ["r²SCAN single point with electric field gradients (24 atoms, 576 k-points, spin-polarised): 3.1 min on 16 vCPUs (Intel Xeon).", "r²SCAN single point with electric field gradients on a coarser k-mesh as a check (24 atoms, 270 k-points, spin-polarised): 74 s on 16 vCPUs (Intel Xeon).", "r²SCAN single point (24 atoms, 270 k-points, spin-polarised): 97 s on 16 vCPUs (Intel Xeon).", "Together these used 95 vCPU-minutes."]}}